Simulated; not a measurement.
{"formula": "LaYTe3", "space_group": "Cmcm", "property": "point defect", "of": {"defect": "Mg on La's site"}, "method": {"name": "HSE06 supercell at one k-point, with the atoms held where r²SCAN+rVV10 left them after a search in PBEsol, and corrected for its size", "program": "VASP 6.6.1, with our DFT code for the band gap and the permittivities, and pydefect 0.10.1 for the correction"}, "notes": ["Charges from +1 to −1 were calculated, in a supercell of 50 atoms whose images lie 10.9 Å apart. There, at one mean-value k-point, away from Γ, VASP relaxed eleven defect structures with PBEsol, and then, with r²SCAN+rVV10, the best at each charge that the defect held. A relaxation stops, often at its first step in the second functional, once it is predicted to gain under 4 meV more in the first or 8 meV in the second, and that gain is counted. One that runs out of steps may have up to 50 meV left. The size correction (after Kumagai and Oba) uses a static permittivity of 17 to 20 by axis.", "Only the nearest neighbours are listed, so longer bonds may be left out.", "A shallow level's depth isn't the hybrid's own, since the model takes its mass and permittivity from the study in r²SCAN.", "The remaining notes are on the crystal's structure and ground state.", "With spin–orbit coupling a gap in r²SCAN+rVV10 is usually too narrow, so it needn't be nearer the real one than the gap without."], "caution": "Some of these results are doubtful; see the notes after them.", "structure": {"cell": {"a": 4.362, "b": 14.216, "c": 10.85}, "sites": [["La", "4c", 0, 0.25, 0.25], ["Y", "4a", 0, 0, 0], ["Te", "4c", 0, 0.9134, 0.25], ["Te", "8f", 0, 0.3549, 0.562]], "relaxed_in": "r²SCAN+rVV10", "starting_structure": "a calculated one from the Alexandria database"}, "values": {"host_band_gap_eV": 0.57, "stable_charges": [0, -1], "transition_levels": [{"charges": "0/-1", "above_valence_band_eV": 0.02, "below_conduction_band_eV": 0.55, "kind": "shallow acceptor"}]}, "ground_state": {"method": "r²SCAN+rVV10", "program": "our DFT code", "energy_above_hull_meV_per_atom": 5, "magnetic_order": "none"}, "notes_on_the_results": {"notes": ["VASP then ran HSE06 on three of the defect's structures and on the perfect cell, with the atoms held. Those are the states that were stable in r²SCAN or might become so, and the hybrid hasn't tested any other charge. The valence-band top is the perfect cell's highest level, moved by r²SCAN's step from its k-point to the true top, and the gap of 0.6 eV is HSE06's by our DFT code. These values leave out spin–orbit coupling, which narrows the ground state's gap by 0.17 eV.", "As the Fermi level rises through the gap, the defect's charge goes from 0 to −1. (0/−1) is shallow: no deeper state of its hole was found, and a hydrogen-like model with a calculated band mass of 0.44 free-electron masses binds it by roughly 0.017 eV. No positive state was found to be stable in the gap.", "Counting from the valence-band top, the study from r²SCAN+rVV10's energies, in the same gap, has (0/−1) shallow, about 0.017 eV from the valence-band top by a hydrogen-like model.", "At a charge of −1, it has 5 Te at 2.81 to 3.04 Å, where La had 8 Te at 3.19 to 3.70 Å (of which 3 Te are now 4.26 to 4.65 Å away), and lies 1.1 Å off the site.", "Much of the conduction-band bottom lies on La, whose 4f levels r²SCAN+rVV10 misplaces, so the defect's levels are less sure than usual.", "These further numbers aren't settled. Another state at a charge of 0 isn't counted, since some of the charge is in a band. If it is counted, then by HSE06's own states, at 0 and −1, (0/−1) lies 0.10 eV inside the valence band. The energy of so spread a hole depends on the cell. At its one k-point, the perfect crystal's highest filled level lies 0.28 eV below the valence-band top, and the hole gains up to 0.08 eV by exchange with itself.", "The remaining notes are on the crystal's structure and ground state.", "In r²SCAN+rVV10, a gap as narrow as this crystal's is often half the real one, or less."], "on_the_method": {"known_error": "Only two deep acceptors' levels were checked, which were 0.06 and 0.13 eV deeper than measured."}}, "run_times": {"this_property": ["Our DFT code, r²SCAN single point, 2 runs (10 atoms): 12 s (48 k-points) and 18 s (108 k-points) on 4 vCPUs (AMD EPYC).", "Our DFT code, r²SCAN single point with band energies (10 atoms, 80 k-points, bands at 102 k-points): 14 s on 16 vCPUs (AMD EPYC).", "Our DFT code, r²SCAN single point with band energies (10 atoms, 80 k-points, bands at 19 k-points): 16 s on 4 vCPUs (AMD EPYC).", "Our DFT code, HSE06 single point with band energies (10 atoms, 48 k-points, bands at 1 k-point): 4.0 min on 16 vCPUs (AMD EPYC).", "Our DFT code, r²SCAN single point with band energies (10 atoms, 81 k-points, bands at 4 k-points): 12 s on 4 vCPUs (AMD EPYC).", "Our DFT code, r²SCAN DFPT Γ-point phonons, permittivity and Born charges with their ground state (10 atoms, 108 k-points, further k-points of its own for the field's response): 1.9 min on 16 vCPUs (AMD EPYC).", "pydefect, finite-size charge corrections, 11 runs: 2 to 3 s each on 4 vCPUs (AMD EPYC), summing to 28 s.", "Its runs, timed or not, include those on the perfect crystal, and the semilocal search for the defect's structures."]}}